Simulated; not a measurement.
{"formula": "Pd6Zn5Si", "space_group": "Immm", "property": "orbital make-up of the electronic states", "method": {"name": "r²SCAN, with Löwdin's projections of the states", "program": "our DFT code", "known_error": "In our tests on 61 crystals, our DFT code and VASP agreed within 0.05 eV on a centre and 1 point on a share nine times in ten, but another choice of orbitals often changes a share by 10 to 60% of itself, and typically moves a centre by 0.1 eV, or by 0.3 for an early metal's d and 0.7 for a metal's p."}, "notes": ["Our DFT code projects the states on free atoms' orbitals, made orthogonal by Löwdin's method, and our own script averages over energy, so counts and shares are approximate.", "A shell's centre is the mean energy of the middle 80% of its filled states, over all its element's atoms, and its marks are the means around their 10% and 90% points. Its count includes its share of the bonds, so a formally empty shell has one too.", "In our tests against measurement (in arXiv:1505.05245 and arXiv:2007.11150), r²SCAN put the d states of Zn and Cd 1.6 to 3.2 eV too high.", "Energies are from the Fermi level, and states are counted down to −12 eV, or −17 for Zn 3d and Si 3p. A shell may have gaps between its marks, so its centre is a mean and needn't be a level. Weight in a distant band can pull a mark far out, and the centre too.", "Densities of states are of both spins, and are converged to about 5%, except beside narrow peaks and in dips. Those at the Fermi level are averaged over about 0.1 eV, so beside a steep edge they take in its tail."], "caution": "Some of these results are doubtful; see the notes after them.", "structure": {"cell": {"a": 4.058, "b": 6.813, "c": 12.058}, "sites": [["Pd", "4g", 0, 0.2788, 0], ["Pd", "8l", 0, 0.2354, 0.3375], ["Zn", "2b", 0, 0.5, 0.5], ["Zn", "4i", 0, 0, 0.1582], ["Zn", "4j", 0.5, 0, 0.318], ["Si", "2c", 0.5, 0.5, 0]], "relaxed_in": "r²SCAN", "starting_structure": "a calculated one from the Alexandria database"}, "values": {"filled_shells": {"Pd 4d": {"electrons_per_atom": 9.5, "centre_eV": -3.69, "lower_mark_eV": -6.0, "upper_mark_eV": -2.2}, "Zn 3d": {"electrons_per_atom": 10.0, "centre_eV": -7.69, "lower_mark_eV": -8.1, "upper_mark_eV": -6.9}, "Si 3p": {"electrons_per_atom": 3.0, "centre_eV": -4.65, "lower_mark_eV": -7.7, "upper_mark_eV": -0.7}}, "states_at_the_fermi_level_per_eV_per_atom": 0.35, "mean_states_per_eV_per_atom_in_ranges_from_the_fermi_level": {"−1.5 to 0 eV": 0.26, "−0.3 to 0 eV": 0.28, "0 to 0.3 eV": 0.39, "0 to 1.5 eV": 0.31}, "shares_at_the_fermi_level_percent": {"Pd 4d": 36, "Si 3p": 15, "Zn 3d": 1, "the rest": 48}, "states_at_the_fermi_level_per_eV_per_atom_of_its_element": {"Pd 4d": 0.26, "Zn 3d": 0.007, "Si 3p": 0.63}}, "ground_state": {"method": "r²SCAN", "program": "our DFT code", "energy_above_hull_meV_per_atom": 14, "magnetic_order": "none"}, "notes_on_the_results": {"notes": ["Within 1.5 eV of the Fermi level the density of states, per eV and atom and averaged over about 0.1 eV, is highest (0.40) at +0.15 eV. Within 1.5 eV of the Fermi level it is lowest (0.22) at −0.90 eV.", "The rest of the states lies in shells that aren't named, such as most elements' outer s, or in no orbital, as between the atoms. At the Fermi level it is so large that the named shells are a poor description. Most metals' empty p shells aren't projected on, so their neighbours' counts and shares take in part of that weight."]}, "run_times": {"this_property": ["Our DFT code, r²SCAN single point with density of states (12 atoms, 9×9×9 k-mesh, 17×17×17 k-mesh for the density of states): 70 s on 16 vCPUs (AMD EPYC)."]}}